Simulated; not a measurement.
{"formula": "CdGa4As4Se", "space_group": "R3m", "property": "point defect", "of": {"defect": "Ga vacancy", "site": ["Ga", "3a", 0, 0, 0.1964]}, "method": {"name": "r²SCAN supercell at one k-point, searched from several starting structures in PBEsol, corrected for its size, and set against HSE06's band edges", "program": "VASP 6.6.1, with our DFT code for the band edges and the permittivity, and pydefect 0.10.1 for the correction"}, "notes": ["At a charge of −1 or above, the vacancy's holes can bond the anions around it in many ways. So further starting structures brought those anions together, or moved one towards the empty site. The most promising new structures, if any, were also relaxed in r²SCAN, and count where it finds them clearly lower. A still lower one isn't ruled out."], "caution": "Some of these results are doubtful; see the notes after them.", "values": {"host_band_gap_eV": 1.11, "stable_charges": [1, -2, -3], "further_charges_may_be_stable": true, "transition_levels": [{"charges": "+1/-2", "above_valence_band_eV": 0.39, "below_conduction_band_eV": 0.72}, {"charges": "-2/-3", "above_valence_band_eV": 0.75, "below_conduction_band_eV": 0.36}], "formation_energy_with_fermi_level_at_valence_band_top_eV": {"+1": 2.55, "0": 3.21, "-1": 3.39, "-2": 3.71, "-3": 4.46}, "formation_energy_with_fermi_level_in_mid_gap_eV": 2.6, "growth_for_these_energies": {"favours_the_defect": "most", "chemical_potentials_from_elements_at_0_K_eV": {"Ga": -0.91}, "in_equilibrium_with": ["the phases into which the crystal would decompose, in its place", "elemental As", "solid GaAs from the Materials Project"]}, "opposite_growth": {"chemical_potentials_from_elements_at_0_K_eV": {"Ga": 0.0}, "in_equilibrium_with": ["the phases into which the crystal would decompose, in its place", "elemental Ga"], "adds_to_formation_energy_eV": 0.91}, "unpaired_electrons": {"+1": 0, "-2": 1, "-3": 0}, "capture_of_a_carrier": {"charge_before": 0, "captures": "hole", "zero_phonon_line_eV": 0.65, "relaxation_energy_eV": 0.51, "mean_phonon_energy_meV": 12, "huang_rhys_factor": 41.9, "classical_barrier_to_nonradiative_capture_eV": 0.01, "emission_peak_if_radiative_eV": null, "emission_width_at_300_K_eV": null}}, "structure": {"cell": {"a": 4.042, "c": 50.452}, "sites": [["Cd", "3a", 0, 0, 0], ["Ga", "3a", 0, 0, 0.1964], ["Ga", "3a", 0, 0, 0.4004], ["Ga", "3a", 0, 0, 0.5941], ["Ga", "3a", 0, 0, 0.7984], ["As", "3a", 0, 0, 0.0513], ["As", "3a", 0, 0, 0.2453], ["As", "3a", 0, 0, 0.4493], ["As", "3a", 0, 0, 0.8473], ["Se", "3a", 0, 0, 0.6422]], "relaxed_in": "r²SCAN", "starting_structure": "a calculated one from the Materials Project"}, "ground_state": {"method": "r²SCAN", "program": "our DFT code", "energy_above_hull_meV_per_atom": 24, "magnetic_order": "none"}, "notes_on_the_results": {"notes": ["Charges from +1 to −3 were calculated, in a supercell of 70 atoms whose images lie 10.7 Å apart. There, at one mean-value k-point, away from Γ, VASP relaxed 24 defect structures with PBEsol, and then, with r²SCAN, the best at each charge that the defect held. A relaxation stops, often at its first step in the second functional, once it is predicted to gain under 4 meV more in the first or 8 meV in the second, and that gain is counted. One that runs out of steps may have up to 50 meV left. The size correction (after Kumagai and Oba) uses a static permittivity of 13.3 to 13.4 by axis. Of three sites it is on the one that is lowest at a charge of −3, by 0.40 and 0.76 eV in PBEsol. Its other charges were started only there, and on another site its levels may differ. Of the four sites that Ga has, only three were calculated.", "Aligned by the mean electrostatic potential, HSE06's valence-band top lies 0.16 eV below r²SCAN's, and its conduction-band bottom 0.22 eV above r²SCAN's, whose gap is 0.73 eV with the supercell's settings. Unless it is said below, a deep level stays put while those edges move, so its depth changes by that edge's shift.", "The level (+1/−2) takes more than one electron at once (negative U), and there the charge 0 lies 0.27 eV higher and −1 lies 0.06 eV higher. At a charge of −2 the hole has a wide orbital made of the band's own states, so that hole's energy is counted from the valence-band top, and moves with it from r²SCAN to HSE06.", "At a charge of −3, its 4 nearest As (at first 2.47 Å away) move about 0.25 Å inwards. At a charge of −2, with one unpaired electron and 44% of the atoms' spin on two As, its 4 nearest As (at first 2.47 Å away) move about 0.2 Å inwards. At a charge of +1, one As atom nearby moves 2.3 Å, into the empty site, and then has 3 As at 2.49 to 2.55 Å.", "These energies put the crystal 24 meV per atom above its competing phases of other formulas, which is within the functional's error, so it is taken as level with them, which narrows the chemical potentials' range or fixes them.", "At a charge of 0 the defect can capture a hole from the valence-band top, which frees 0.65 eV. The atoms then move, by 7.3 amu^½ Å in mass-weighted distance, and give 0.51 eV to phonons, so the emission peaks at 0.14 eV. Of that relaxation, 0.02 eV is the correction for the cell's size, mostly for the ions' polarisation beyond it. The motion and its forces are only those within the cell. By the forces that set off that motion, the phonons' mean energy is 12 meV, and so the Huang–Rhys factor is 42. That makes the band 0.19 eV wide at half its height in the cold, and 0.39 eV at 300 K. The two states' parabolas cross 0.01 eV up, which is the classical barrier to capture without light. Any error in HSE06's gap passes into these energies. This capture is at the level (+1/0), 0.65 eV above the valence-band top and 0.46 eV below the conduction-band bottom. That isn't among the levels above, since the state at a charge of 0 misses being stable by 0.27 eV where it comes nearest. In that state, with one unpaired electron and 35% of the atoms' spin on one Ga, one As atom nearby moves 2.3 Å, into the empty site, and then has 3 As at 2.50 to 2.56 Å. Stiff modes rule the phonons' mean energy, so the Huang–Rhys factor is a lower bound. By these energies so much of what the capture frees goes to phonons that it would hardly give light, so its peak and width are only for information. In our tests in GaN, this method's emission peaks were 0.15 to 0.9 eV too low.", "At a charge of +1 it has in effect become As on Ga's site beside a vacancy of As. No barrier to that change was calculated, so a plain vacancy may persist, with other levels. Only the nearest neighbours are listed, so longer bonds may be left out.", "The remaining notes are on the crystal's structure and ground state.", "At its size, the gap in r²SCAN is typically 20 to 40% too narrow, by our tests, and can be under half the real one."], "on_the_method": {"known_error": "This sort of defect wasn't checked systematically, but donors' levels deeper than 0.1 eV were 0.4 eV from measured ones on average, and anion vacancies' 0.6 eV; formation energies were 0.5 eV off for Schottky and Frenkel pairs, nearly all in halides, and a like calculation of neutral oxygen vacancies was 0.8 eV off."}}, "run_times": {"this_property": ["Our DFT code, r²SCAN single point (10 atoms, 49 k-points): 10 s on 4 vCPUs (AMD EPYC).", "Our DFT code, HSE06 single point with band energies (10 atoms, 100 k-points, bands at 1 k-point): 60 min on 16 vCPUs (AMD EPYC).", "Our DFT code, r²SCAN single point with band energies (10 atoms, 100 k-points, bands at 4 k-points): 12 s on 4 vCPUs (AMD EPYC).", "Our DFT code, r²SCAN DFPT Γ-point phonons, permittivity and Born charges with their ground state (10 atoms, 196 k-points, further k-points of its own for the field's response): 2.5 min on 16 vCPUs (AMD EPYC).", "pydefect, finite-size charge corrections, 30 runs: 2 to 4 s each on 4 vCPUs (AMD EPYC), summing to 66 s.", "Its runs, timed or not, include those on the perfect crystal, and any on an element, but not those behind its hull of competing phases."]}}